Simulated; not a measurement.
{"formula": "NaMnF3", "space_group": "Pnma", "property": "the elastic constants, and the bulk, shear and Young's moduli", "method": {"name": "small strains, starting from the crystal as relaxed in LAK", "program": "VASP 6.6.1", "run_in": "LAK", "as_run": ["VASP strained the relaxed crystal, in LAK."], "in_general": "The cell is strained slightly along each independent direction, its atoms are relaxed, and the elastic constants are read from the stresses, in the ground state's own method and magnetic order. The moduli are Hill's means for a dense polycrystal at 0 K. They say how a perfect crystal gives at first, and nothing of when it yields or breaks. Our DFT code, VASP or ABINIT gives the forces and stresses, and our own scripts fit the constants to them. Outside our DFT code they also relax the atoms, and they correct VASP's stress for its cutoff."}, "notes": ["VASP strained the relaxed crystal, in LAK."], "caution": "Some of these results are doubtful; see the notes after them.", "structure": {"cell": {"a": 5.737, "b": 7.955, "c": 5.477}, "sites": [["Na", "4c", 0.0631, 0.25, 0.5205], ["Mn", "4a", 0, 0, 0], ["F", "4c", 0.4398, 0.25, 0.3703], ["F", "8d", 0.1954, 0.5689, 0.3098]], "relaxed_in": "LAK", "starting_structure": "a measured one from the Crystallography Open Database"}, "values": {"bulk_modulus_in_GPa": null, "shear_modulus_in_GPa": null, "Young's_modulus_in_GPa": null}, "notes_on_the_results": {"notes": ["Stiffness: no reliable result. A strained cell lies 0.5 meV per atom lower than it would if its stress were linear in the strain, so the stresses give no reliable elastic constants. That can happen where a strain lets an open shell's orbitals or spins settle into another state, or where the crystal is near an instability.", "A linear fit to the stresses all the same gives, in GPa, C₁₁ = 133, C₁₂ = 48.1, C₁₃ = 59.3, C₂₂ = 109, C₂₃ = 45.8, C₃₃ = 104, C₄₄ = 24.9, C₅₅ = 32.5, C₆₆ = 27.9 (atoms relaxed under strains of about 1%, x along a and y in the plane of a and b). Hill's mean of those gives a bulk modulus of 71.9 GPa and a shear modulus of 29.6 GPa. These numbers may be far off, and don't count as results."]}, "run_times": {"this_calculation": ["The learned potential PET-OMat, finite-difference Hessian to precondition DFT's relaxation, 7 runs (20 atoms): 11 to 12 s each on 4 vCPUs (AMD EPYC), summing to 81 s.", "VASP, LAK relaxation in a fixed cell for the elastic constants, 4 runs (20 atoms, 72 k-points, spin-polarised): from 22 min (5 steps) to 35 min (12 steps) on 32 vCPUs, summing to 1.8 h.", "VASP, LAK relaxation in a fixed cell for the elastic constants, 3 runs (20 atoms, 72 k-points, spin-polarised): from 32 min to 53 min (both of those: 7 steps) on 16 vCPUs, summing to 2.1 h.", "Together these used 92 vCPU-hours."]}}